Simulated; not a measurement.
{"formula": "Na4Al3Ge3O12Cl", "space_group": "P-43n", "property": "dielectric response", "method": {"name": "r²SCAN perturbation theory, at 0 K", "program": "dft", "known_error": "In our tests against measurements, in r²SCAN, electronic permittivities of main-group and closed-shell compounds were typically 4% too high (65 crystals), and static ones under 20 were 4% off (85, mostly measured at room temperature)."}, "notes": ["The indices and the reflectance, at normal incidence, hold well below the gap and above the vibrations, and the polarisability is by Clausius and Mossotti's relation.", "Tensors have x along a and y in the plane of a and b, and a Born tensor is that of the atom at its site's listed position, with a row for each direction of the field.", "The listed frequencies are harmonic, at Γ and transverse, with each degenerate set given once. Stability away from Γ wasn't calculated.", "The static permittivity is for a cell that keeps its shape, so it leaves out any part from a piezoelectric strain.", "The remaining notes are on the crystal's structure and ground state.", "The gap in r²SCAN is typically 20 to 30% too narrow, by our tests."], "structure": {"cell": {"a": 9.031}, "sites": [["Na", "8e", 0.1729, 0.1729, 0.1729], ["Al", "6c", 0.25, 0.5, 0], ["Ge", "6d", 0.25, 0, 0.5], ["O", "24i", 0.0746, 0.3572, 0.6434], ["Cl", "2a", 0, 0, 0]], "relaxed_in": "r²SCAN", "starting_structure": "a measured one from the Crystallography Open Database"}, "values": {"static_permittivity": 4.99, "electronic_permittivity": 2.33, "ionic_permittivity": 2.66, "refractive_index": 1.53, "principal_refractive_indices": [1.527, 1.527, 1.527], "birefringence": 0.0, "reflectance_below_the_gap": 0.044, "electronic_polarisability_Å3_per_formula_unit": 27.0, "static_permittivity_tensor": [[4.99, 0, 0], [0, 4.99, 0], [0, 0, 4.99]], "electronic_permittivity_tensor": [[2.33, 0, 0], [0, 2.33, 0], [0, 0, 2.33]], "born_charges_e": [{"site": "Na", "mean": 1.04, "tensor": [[1.04, -0.03, 0], [0, 1.04, -0.03], [-0.03, 0, 1.04]]}, {"site": "Al", "mean": 2.61, "tensor": [[2.93, 0, 0], [0, 2.44, 0.38], [0, -0.38, 2.44]]}, {"site": "Ge", "mean": 3.03, "tensor": [[3.29, 0, 0], [0, 2.9, -0.21], [0, 0.21, 2.9]]}, {"site": "O", "mean": -1.67, "tensor": [[-1.28, 0.07, 0.05], [0.08, -1.9, -0.7], [-0.08, -0.67, -1.83]]}, {"site": "Cl", "mean": -1.01}], "infrared_active_frequencies_cm-1": [97, 99, 109, 143, 186, 201, 212, 265, 288, 350, 355, 381, 587, 618, 640, 842, 845, 858], "permittivity_that_each_adds": [0.31, 0.19, 0.14, 0.03, 0.03, 0.35, 0.24, 0.08, 0.13, 0.37, 0.0, 0.14, 0.0, 0.14, 0.07, 0.01, 0.42, 0.0], "other_optical_frequencies_cm-1": [79, 87, 112, 128, 147, 167, 176, 179, 182, 182, 206, 209, 218, 227, 248, 257, 260, 311, 313, 331, 349, 427, 450, 466, 479, 497, 552, 576, 609, 644, 824, 858, 899, 901, 911, 934, 949], "highest_polar_longitudinal_frequency_cm-1": 930}, "ground_state": {"method": "r²SCAN", "program": "dft", "energy_above_hull_meV_per_atom": 0, "magnetic_order": "none"}, "notes_on_the_results": {"notes": ["Of the 2.66 that the ions add to the mean permittivity, 0.42 comes from the vibration at 845 cm⁻¹ (kinetic energy 82% O and 12% Al), 0.37 from that at 350 cm⁻¹ (53% O, 24% Al and 22% Ge) and 0.35 from that at 201 cm⁻¹ (64% Na and 19% Cl). The lowest vibration that adds 0.1 or more is at 97 cm⁻¹ (39% O, 27% Ge, 18% Cl and 14% Na), and adds 0.31. The polar vibrations' mean frequency, weighted by what each adds and taken over inverse squares, is 174 cm⁻¹.", "The lowest optical vibration's kinetic energy is 51% Cl and 35% Na, and the highest one's 82% O and 18% Al."]}, "run_times": {"this_property": ["r²SCAN DFPT Γ-point phonons, permittivity and Born charges with their ground state (46 atoms, 3×3×3 k-mesh, further k-points of its own for the field's response): 4.1 min on 16 vCPUs (Intel Xeon)."]}}